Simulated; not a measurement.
{"formula": "Ca3MgZn3", "space_group": "P2_1/m", "property": "relaxed structure and formation energy", "method": {"name": "r²SCAN", "program": "dft", "known_error": "On alloys and other crystals with few anions or none in our tests, it missed measured formation enthalpies by 0.05 eV per atom and volumes by 1.5% on average. Its competing phases and elements may have used any of our builds. Put on one zero, their energies agreed within 0.13 meV per atom in nine of ten, but about one magnetic run in fifty ended in another state."}, "notes": ["A learned potential took the relaxation's first steps, and DFT finished it. No distortion of lower symmetry was looked for, except any that an order of spins or orbitals brings, so the crystal may be unstable against one.", "The hull is built from a list of measured and predicted phases of these elements, in the same method. Most of those were relaxed by a learned potential and then loosely by DFT, which in a few left the potential's cell as it was.", "The states at the Fermi level are averaged over about 0.1 eV.", "A label such as Ca1 counts that element's sites, in the structure's order.", "The formation energy is relative to fcc Ca, hcp Mg and hcp Zn."], "structure": {"cell": {"a": 8.942, "b": 4.387, "c": 10.403, "beta": 110.92}, "sites": [["Ca", "2e", 0.0269, 0.25, 0.2614], ["Ca", "2e", 0.6715, 0.25, 0.4174], ["Ca", "2e", 0.6868, 0.25, 0.8636], ["Mg", "2e", 0.2796, 0.25, 0.8317], ["Zn", "2e", 0.0571, 0.25, 0.562], ["Zn", "2e", 0.059, 0.25, 0.9729], ["Zn", "2e", 0.5261, 0.25, 0.0808]], "relaxed_in": "r²SCAN", "before_relaxation": {"source": "a calculated one from the Alexandria database", "space_group": "P2_1/m", "cell": {"a": 8.985, "b": 4.373, "c": 10.508, "beta": 110.71}, "sites": [["Ca", "2e", 0.0314, 0.25, 0.2627], ["Ca", "2e", 0.6699, 0.25, 0.4188], ["Ca", "2e", 0.6866, 0.25, 0.8597], ["Mg", "2e", 0.2774, 0.25, 0.8297], ["Zn", "2e", 0.0589, 0.25, 0.5633], ["Zn", "2e", 0.0604, 0.25, 0.9716], ["Zn", "2e", 0.5255, 0.25, 0.0843]]}}, "values": {"formation_energy_eV_per_atom": -0.199, "energy_above_hull_meV_per_atom": 41, "cohesive_energy_eV_per_atom": 1.97, "band_gap_eV": 0.0, "states_at_fermi_level_per_eV_per_atom": 0.67, "unenhanced_sommerfeld_coefficient_mJ_per_K2_per_mol_of_atoms": 1.57, "density_g_per_cm3": 2.97, "volume_Å3_per_atom": 27.23, "magnetic_order": "none", "dimensions_of_bonding": 3, "is_polar": false, "nearest_neighbours_Å": {"Zn–Zn": 2.57, "Mg–Zn": 2.74, "Ca–Zn": 3.04}, "neighbours": {"Ca1": "6 Zn at 3.04 to 3.16 Å, 2 Mg at 3.37 Å and 6 Ca at 3.93 to 4.17 Å", "Ca2": "4 Zn (2 at 3.22, 1 at 3.23 and 1 at 3.27 Å), 2 Mg at 3.54 Å and 5 Ca (1 at 4.05, 2 at 4.10 and 2 at 4.12 Å)", "Ca3": "6 Zn at 3.08 to 3.18 Å, 3 Mg (1 at 3.54 and 2 at 3.78 Å) and 5 Ca (2 at 3.93, 2 at 4.12 and 1 at 4.17 Å)", "Mg": "5 Zn (3 at 2.74, 1 at 2.80 and 1 at 2.85 Å) and 5 Ca (2 at 3.37 and 3 at 3.54 Å)", "Zn1 and Zn2": "2 Zn at 2.57 to 2.58 Å, 1 Mg at 2.80 to 2.85 Å and 6 Ca at 3.04 to 3.23 Å", "Zn3": "2 Zn at 2.70 Å, 3 Mg at 2.74 Å and 4 Ca (1 at 3.08, 2 at 3.09 and 1 at 3.27 Å)"}, "lowest_mixture_of_other_formulas": [{"formula": "CaZn", "space_group": "Pnma", "share_of_atoms": 0.571, "formation_energy_eV_per_atom": -0.252, "structure_is_by_analogy": true}, {"formula": "CaMg2", "space_group": "P6_3/mmc", "share_of_atoms": 0.214, "formation_energy_eV_per_atom": -0.131, "structure_is_from": "the Materials Project"}, {"formula": "CaZn2", "space_group": "Imma", "share_of_atoms": 0.214, "formation_energy_eV_per_atom": -0.318, "structure_is_from": "the Materials Project"}], "energy_above_that_mixture_meV_per_atom": 41}, "notes_on_the_results": {"notes": ["Another structure of this formula, one from Alexandria in space group C2/m, lies 18 meV per atom below the crystal. That structure has a formation energy of −0.217 eV per atom and 25.8 Å³ per atom, and is listed with 14 atoms in its primitive cell. On its own mesh of k-points, that structure's gap is zero in r²SCAN.", "No lower state came from starting with parallel or opposed spins."]}, "run_times": {"relaxation_and_ground_state": ["The learned potential PET-MAD, first guess at the structure, which DFT may not use (14 atoms): 14 s on 4 vCPUs (AMD EPYC).", "r²SCAN single point, 2 runs (14 atoms): 17 s (96 k-points, light settings) and 48 s (24 k-points, spin-polarised) on 4 vCPUs (AMD EPYC).", "r²SCAN single point, 10 runs (14 atoms): from 12 s (240 k-points) to 71 s (96 k-points, spin-polarised, light settings) on 16 vCPUs (AMD EPYC), summing to 4.8 min.", "r²SCAN relaxation, 2 runs (14 atoms, 7 steps): 22 s (120 k-points) and 39 s (240 k-points) on 16 vCPUs (AMD EPYC).", "r²SCAN single point with band energies (14 atoms, 120 k-points, bands at 184 k-points): 20 s on 16 vCPUs (AMD EPYC).", "Together these used 1.7 vCPU-hours."]}}